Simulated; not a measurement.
{"formula": "Sr4Zr4O11", "space_group": "Pm", "property": "relaxed structure and formation energy", "method": {"name": "r²SCAN", "program": "dft", "known_error": "On oxides and halides in our tests, it missed measured formation enthalpies by 0.07 eV per atom and volumes by 1% on average. Its competing phases and elements may have used any of our builds. Put on one zero, their energies agreed within 0.13 meV per atom in nine of ten, but about one magnetic run in fifty ended in another state."}, "notes": ["A learned potential took the relaxation's first steps, and DFT finished it. No distortion of lower symmetry was looked for, except any that an order of spins or orbitals brings, so the crystal may be unstable against one.", "The hull is built from a list of measured and predicted phases of these elements, in the same method. Most of those were relaxed by a learned potential and then loosely by DFT, which in a few left the potential's cell as it was.", "In our tests the cohesive energies of 22 transition metals missed by 0.4 eV per atom on average, and a compound carries its elements' errors in proportion.", "A label such as Sr1 counts that element's sites, in the structure's order.", "The formation energy is relative to fcc Sr (ferromagnetic in r²SCAN, unlike the real metal; the moments lower that metal by about 8 meV per Sr atom), ω-Zr (lower in r²SCAN than its usual form) and O₂ molecules.", "Our list of phases has no other structure of this formula, so none was compared."], "caution": "Some of these results are doubtful; see the notes after them.", "structure": {"cell": {"a": 5.8, "b": 8.219, "c": 5.841, "beta": 90.09}, "sites": [["Sr", "1a", 0, 0, 0], ["Sr", "1a", 0.4911, 0, 0.5046], ["Sr", "1b", 0.4974, 0.5, 0.4575], ["Sr", "1b", 0.9775, 0.5, 0.942], ["Zr", "2c", 0.4949, 0.2492, 0.9752], ["Zr", "2c", 0.9938, 0.2507, 0.4728], ["O", "1a", 0.5713, 0, 0.9492], ["O", "1a", 0.9277, 0, 0.4508], ["O", "1b", 0.0622, 0.5, 0.492], ["O", "2c", 0.2116, 0.2134, 0.7583], ["O", "2c", 0.2835, 0.2164, 0.2567], ["O", "2c", 0.7112, 0.2834, 0.6877], ["O", "2c", 0.7797, 0.2866, 0.1867]], "relaxed_in": "r²SCAN", "before_relaxation": {"source": "a calculated one from the Open Quantum Materials Database", "space_group": "Pm", "cell": {"a": 5.808, "b": 8.211, "c": 5.863, "beta": 90.08}, "sites": [["Sr", "1a", 0, 0, 0], ["Sr", "1a", 0.4881, 0, 0.5031], ["Sr", "1b", 0.4951, 0.5, 0.4484], ["Sr", "1b", 0.9778, 0.5, 0.9345], ["Zr", "2c", 0.493, 0.2505, 0.9702], ["Zr", "2c", 0.991, 0.2511, 0.4685], ["O", "1a", 0.5756, 0, 0.9396], ["O", "1a", 0.9196, 0, 0.4437], ["O", "1b", 0.0682, 0.5, 0.49], ["O", "2c", 0.2059, 0.2118, 0.7573], ["O", "2c", 0.2834, 0.2145, 0.2541], ["O", "2c", 0.7054, 0.2875, 0.6804], ["O", "2c", 0.7791, 0.291, 0.1803]]}}, "values": {"formation_energy_eV_per_atom": -3.41, "energy_above_hull_meV_per_atom": 57, "cohesive_energy_eV_per_atom": 6.63, "band_gap_eV": 0.21, "gap_is_direct": false, "least_direct_gap_eV": 0.32, "density_g_per_cm3": 5.32, "volume_Å3_per_atom": 14.66, "magnetic_order": "none", "dimensions_of_bonding": 3, "is_polar": true, "nearest_neighbours_Å": {"Zr–O": 2.07, "Sr–O": 2.5}, "neighbours": {"Sr1": "12 O at 2.50 to 3.40 Å [distorted SrO₁₂ cuboctahedron]", "Sr2": "10 O (8 at 2.55 to 2.86 and 2 at 3.28 Å) [2 more O at 3.44 Å]", "Sr3": "7 O (3 at 2.53 to 2.55 and 4 at 2.88 to 2.89 Å) [3 more O at 3.28 to 3.38 Å]", "Sr4": "8 O at 2.54 to 3.25 Å [2 more O at 3.46 Å]", "Zr1": "5 O at 2.07 to 2.12 Å [ZrO₅ square pyramid]", "Zr2": "6 O at 2.08 to 2.12 Å [ZrO₆ octahedron]", "O1, O2 and O3": "2 Zr at 2.09 to 2.10 Å (154 to 158° apart) and 4 Sr (2 at 2.50 to 2.67 and 2 at 3.23 to 3.33 Å)", "O4, O5 and O6": "2 Zr at 2.07 to 2.12 Å (158° apart) and 3 Sr at 2.55 to 2.92 Å", "O7": "2 Zr at 2.08 and 2.10 Å (157° apart) and 3 Sr (1 at 2.54, 1 at 2.88 and 1 at 2.89 Å)"}, "shortest_distances_of_other_pairs_Å": {"Sr–Zr": 3.42, "Sr–Sr": 3.97}, "lowest_mixture_of_other_formulas": [{"formula": "SrZrO3", "space_group": "Pnma", "share_of_atoms": 0.954, "formation_energy_eV_per_atom": -3.592, "structure_is_from": "the Materials Project"}, {"formula": "Zr3O", "space_group": "R-3c", "share_of_atoms": 0.026, "formation_energy_eV_per_atom": -1.52, "structure_is_from": "the Materials Project"}, {"formula": "Sr", "share_of_atoms": 0.02}], "energy_above_that_mixture_meV_per_atom": 57}, "notes_on_the_results": {"notes": ["With a gap as narrow as this crystal's, r²SCAN can put the wrong valley lowest, as it does in Ge.", "Through its 7 to 12 O, each Sr shares faces with 0 to 5 Sr and 0 to 8 Zr, edges with 1 to 4 Sr and 0 to 6 Zr, and corners with 8 to 10 Sr and 0 to 2 Zr. Through its 5 O, Zr1 shares faces with 3 Sr, edges with 3 Sr, and corners with 2 Sr and 5 Zr (Zr–O–Zr 154 to 158°). Through its 6 O, Zr2 shares faces with 4 Sr, edges with 4 Sr, and corners with 6 Zr (Zr–O–Zr 157 to 158°).", "No moments survive from a start with parallel spins.", "The band gap is indirect, from the zone-boundary point k = (0.5, 0.5, −0.5) to Γ. The least direct gap lies at the zone-boundary point k = (0.5, 0.5, −0.5). Here k is in the reciprocal axes of the conventional cell.", "In r²SCAN, a gap as narrow as this crystal's is often half the real one, or less."]}, "run_times": {"relaxation_and_ground_state": ["The learned potential PET-MAD, first guess at the structure, which DFT may not use (19 atoms): 15 s on 4 vCPUs (AMD EPYC).", "r²SCAN single point, 2 runs (19 atoms): 17 s (72 k-points, light settings) and 45 s (36 k-points, spin-polarised) on 4 vCPUs (AMD EPYC).", "r²SCAN single point, 3 runs (19 atoms): from 10 s (72 k-points, spin-polarised, light settings) to 18 s (150 k-points) on 16 vCPUs (AMD EPYC), summing to 44 s.", "r²SCAN relaxation (19 atoms, 72 k-points, 7 steps): 17 s on 16 vCPUs (AMD EPYC).", "r²SCAN single point with band energies, 3 runs (19 atoms, 90 k-points): from 12 s (bands at 20 k-points) to 22 s (bands at 158 k-points) on 16 vCPUs (AMD EPYC), summing to 46 s.", "Together these used 34 vCPU-minutes."]}}